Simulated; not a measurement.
{"formula": "SnP2S6", "space_group": "R3", "property": "an insulator's gap by self-consistent GW, with excitons in the screening", "method": {"name": "QSGW with the vertex, starting from the crystal as relaxed in r²SCAN+rVV10", "program": "VASP 6.6.1; our DFT code", "as_run": ["QSGW with the vertex, by VASP on top of our DFT code's G₀W₀, on the structure that r²SCAN+rVV10 relaxed in our DFT code, without spin–orbit coupling or phonons. Starting from HSE06, the levels and orbitals are iterated in both G and the screening, first plainly and then with the attraction between electrons and holes in the screening."], "by_quantity": ["band gap, least direct gap: QSGW with the vertex"], "in_general": "Quasiparticle self-consistent GW, with a vertex that adds the attraction between electrons and holes to its screening, and so removes most of plain QSGW's excess. A like method missed measured gaps by 0.3 eV on average over 101 crystals (Großmann and colleagues, 2025). Spin–orbit coupling and phonons, which both narrow gaps, are left out. Our DFT code calculates the first step and VASP the further cycles. Our own scripts extrapolate the first step in plane waves and k-points, add the cycles' change, corrected for their coarse mesh, and interpolate onto denser bands.", "caveats": ["The vertex's step is from 8 k-points, with 30 filled bands and 41 empty ones. The numerical error is about ±0.18 eV, its largest part from the vertex's bands and cycles."]}, "notes": ["QSGW with the vertex, by VASP on top of our DFT code's G₀W₀, on the structure that r²SCAN+rVV10 relaxed in our DFT code, without spin–orbit coupling or phonons. Starting from HSE06, the levels and orbitals are iterated in both G and the screening, first plainly and then with the attraction between electrons and holes in the screening.", "The attraction between electrons and holes makes the electrons screen more strongly, and that is what narrows the gap."], "values": {"band_gap_by_QSGW_with_the_vertex_in_eV": 2.57, "least_direct_gap_by_QSGW_with_the_vertex_in_eV": 2.85}, "structure": {"cell": {"a": 6.017, "c": 19.484}, "sites": [["Sn", "3a", 0, 0, 0], ["P", "3a", 0, 0, 0.2757], ["P", "3a", 0, 0, 0.3896], ["S", "9b", 0.0122, 0.3393, 0.0845], ["S", "9b", 0.0132, 0.676, 0.9148]], "relaxed_in": "r²SCAN+rVV10", "starting_structure": "a calculated one from the Materials Project"}, "notes_on_the_results": {"notes": ["Band gap by QSGW with the vertex: 2.57 eV, indirect, from a point near k = (0.68, −0.34, 0.05) to Γ. The least direct gap is 2.85 eV, at a point near k = (0.66, −0.35, 0.01). Here k is in the reciprocal axes of the conventional cell.", "Between the two edge states HSE06 gives a gap of 2.16 eV, one step of GW from it gives 2.68, QSGW gives 2.86 and QSGW with the vertex gives 2.57.", "Spin–orbit coupling changes r²SCAN's gap by under 0.02 eV, which isn't included."], "on_the_method": {"uncertainty_of_the_calculation": {"band gap": "0.18 eV"}}}, "run_times": {"this_calculation": ["Our DFT code, G₀W₀@HSE06 quasiparticle energies with their ground state, 2 runs (9 atoms, 492 bands, 100 eV screening cutoff): 26 s (16 k-points) and 54 s (32 k-points) on 4 vCPUs (AMD EPYC).", "Our DFT code, G₀W₀@r²SCAN quasiparticle energies with their ground state, 3 runs (9 atoms, 4 k-points): from 14 s (492 bands, 100 eV screening cutoff) to 35 s (1,014 bands, 165 eV screening cutoff) on 4 vCPUs (Intel Xeon), summing to 70 s.", "Our DFT code, G₀W₀@r²SCAN quasiparticle energies with their ground state (9 atoms, 4 k-points, 1,972 bands, 260 eV screening cutoff): 14 s on 16 vCPUs (Intel Xeon).", "Our DFT code, r²SCAN+rVV10 single point with band energies (9 atoms, 4×4×4 k-mesh, bands at 4 k-points): 4 s on 4 vCPUs (Intel Xeon 6975P-C).", "Our DFT code, r²SCAN single point, 2 runs (9 atoms): 7 s (4×4×4 k-mesh) and 12 s (200 k-points) on 4 vCPUs (AMD EPYC).", "Our DFT code, r²SCAN single point with band energies, 4 runs (9 atoms, 4×4×4 k-mesh): from 7 s (bands at 3 k-points) to 16 s (bands at 64 k-points) on 4 vCPUs, summing to 49 s.", "Our DFT code, r²SCAN+SOC single point with band energies (9 atoms, 4×4×4 k-mesh, with a search for the band edges over many further k-points): 12 s on 16 vCPUs (AMD EPYC)."]}}